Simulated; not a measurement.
{"formula": "LiCoRhF6", "space_group": "P4_2nm", "property": "effective masses", "method": {"name": "r²SCAN+U without spin–orbit coupling or phonons, as the bare bands' conductivity masses, averaged over each edge's carriers at 300 K", "program": "The DFT code and BoltzTraP2 26.3.1"}, "notes": ["A carrier's mass is the harmonic mean over directions.", "The distance to the next band is the least at one k-point, among the states within 0.1 eV of the edge.", "The masses are averaged over magnetic domains.", "The moments are held in their order, which a real crystal may have lost at 300 K. Another order, even of nearly the same energy, can halve or double a heavy mass.", "Values are capped at 50 mₑ. A heavier mass is only rough, and the interpolation's noise can make it far too light.", "These masses can depend strongly on the U, and with the same U two codes differed by a quarter in one of our tests. Real carriers in such a crystal may hop as small polarons, which are left out.", "The remaining notes are on the crystal's structure and ground state.", "In our tests on five chlorides and bromides, the gap in r²SCAN with a U was up to 1.5 eV too narrow. We have tested no fluoride, whose gap may be several eV too narrow.", "r²SCAN+U can choose the wrong magnetic order, or give one to a crystal that really has none."], "caution": "Some of these results are doubtful; see the notes after them.", "values": {"electron_mass_mₑ": 4.5, "electron_masses_by_direction_mₑ": {"in the ab plane": 3.2, "along c": 21}, "electron_density_of_states_mass_mₑ": 4.8, "effective_density_of_conduction_states_at_300_K_per_cm3": 2.6e+20, "distance_to_the_next_conduction_band_of_its_spin_eV": 0.0, "hole_mass_mₑ": "over 50", "hole_masses_by_direction_mₑ": {"in the ab plane": "over 50", "along c": 40}, "hole_density_of_states_mass_mₑ": 28, "effective_density_of_valence_states_at_300_K_per_cm3": 3.7e+21, "distance_to_the_next_valence_band_of_its_spin_eV": 0.0}, "structure": {"cell": {"a": 4.652, "c": 9.307}, "sites": [["Li", "2a", 0, 0, 0], ["Co", "2a", 0, 0, 0.3297], ["Rh", "2a", 0, 0, 0.6655], ["F", "4c", 0.1946, 0.1946, 0.5025], ["F", "4c", 0.1941, 0.1941, 0.8299], ["F", "4c", 0.1986, 0.1986, 0.1625]], "relaxed_in": "r²SCAN+U (U = 2.3 eV on Co)", "starting_structure": "a calculated one from the Alexandria database"}, "ground_state": {"method": "r²SCAN+U", "program": "dft", "energy_above_hull_meV_per_atom": 0, "magnetic_order": "antiferromagnetic"}, "notes_on_the_results": {"notes": ["Holes: 88 mₑ in the ab plane and 40.5 along c, with a harmonic mean of 63. Their density-of-states mass, with all bands and valleys, is 28.2 mₑ. Two bands of one spin meet at the edge, to within 5 meV.", "The magnetic cell is twice as large as the crystal's primitive cell. That folds the bands, so the next band can be the same one, brought from another wavevector."], "on_the_method": {"known_error": "We have no test on magnets or on bands as narrow as its electrons' and holes', whose masses depend strongly on the functional and the U, and whose real carriers often hop as small polarons."}}, "run_times": {"this_property": ["r²SCAN+U single point with band energies, 6 runs (36 atoms, 96 k-points, spin-polarised): from 50 s (bands at 1 k-point) to 8.2 min (bands at 320 k-points) on 16 vCPUs (Intel Xeon), summing to 27 min.", "BoltzTraP2, band interpolation and Boltzmann transport (36 atoms, 40 bands, 443 irreducible k-points): 13 s on 4 vCPUs (AMD EPYC).", "Together these used 7.2 vCPU-hours."]}}